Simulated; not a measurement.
{"material": "amorphous SiO₂/largely crystalline HfO₂ with an oxide layer of 50% Yb and 50% Zr, at 3.6×10¹⁴ cations/cm²", "family": "thinner and thicker dipole layers between amorphous silica and largely crystalline hafnia", "design": {"dopant": "Zr", "codopant": "Yb", "share": 50, "cations": 4}, "added_cations_1e14_per_cm2": {"Yb": 1.81, "Zr": 1.81}, "method": "Learned potentials made this structure. NEP89 quenched the two films, and PET-MAD relaxed them, and then, with every mass set to 25 u, melted the middle of the stack at 5000 K, held it at 3200 K for 4.5 ps, cooled it to 1400 K in 9 ps and then to 100 K, and relaxed it. r²SCAN in VASP at 420 eV (PAW, Γ point, dipole correction) then relaxed it for up to 12 steps, towards 0.12 eV/Å. Atoms tagged 0 stayed where the potentials put them, and those tagged 2 moved as one body. A threshold shift is the vacuum step of a blank, which is the same stack with a layer of HfO₂, less this stack's. The learned potential is poor for open 4f shells, so it melted Lu in place of Yb, and only the DFT relaxation tells the two apart. There Yb is trivalent, with its 4f electrons held in the core, so their levels are left out of the gap. Our DFT code has no PAW file of Eu, Gd or Yb with 4f in the core, so VASP calculated these cells. The undoped ones are our DFT code's. The blank's layer has as many cations as this one. What HSE06 adds to the blank is taken from a blank with eight. No cell was tested for whether bonds still join the silica to the hafnia.", "check_against_measurements": "At this dose the method failed its check. With La, Al and Y, mean shifts from the blank were 0.165 V off, where predicting no shift gives 0.166, though the three came out in the measured order. From the stack with no layer, which wasn't the check's zero, they were 0.05 V off. The measured values were interpolated or scaled from other doses, and the other elements and quantities are unchecked at this one. No measured shift was compared for Yb. No measured shift was compared for Zr.", "limits": "There is no silicon channel, gate metal or fixed charge, and the layer was put at the interface by hand. The potentials have no explicit long-range electrostatics. PET-MAD's energies favour large dipoles more than r²SCAN's do, so it probably exaggerates differences between layers. The slab's free faces can set its gap. The melt's height is fixed by an assumed volume for each oxide, which the added thickness mostly repeats.", "note": "This is one small glass. Its step scatters from glass to glass by 0.6 to 1.2 V, depending on the layer, so only the mean of many is a prediction. A state's shares are of its weight inside VASP's PAW spheres, and another division would give other shares.", "zero_of_the_shifts": "The blank only adds HfO₂ to HfO₂, which should shift nothing, yet its vacuum step lies 0.21 ± 0.05 V from that of the stack with no layer, for an unknown cause. So the zero of these shifts is unsure by about that much, and those from the blank were mostly more negative than the measured ones. This layer's mean shift is negative from the blank and positive from the stack with no layer, so the calculation doesn't show which way it moves a threshold.", "threshold_shift_of_all_cells_V": {"mean": -0.121, "standard_error": 0.069, "cells": 128, "mean_from_the_stack_with_no_layer": 0.092}, "r2SCAN": {"vacuum_step_hafnia_less_silica_eV": -1.907, "slab_gap_eV": 3.745, "highest_filled_state_shares": {"Si": 0.0, "O": 0.95, "Hf": 0.0, "Zr": 0.02, "Yb": 0.03}, "lowest_empty_state_shares": {"Si": 0.0, "O": 0.14, "Hf": 0.86, "Zr": 0.0, "Yb": 0.0}, "threshold_shift_V": 1.218, "largest_force_left_eV_per_angstrom": 0.152, "dopants": {"Yb": {"effective_coordination_number": 4.83, "oxygen_bond_angstrom": 2.17, "share_of_its_oxygens_on_Si": 0.64, "share_of_its_oxygens_on_Hf": 0.64}, "Zr": {"effective_coordination_number": 5.68, "oxygen_bond_angstrom": 2.119, "share_of_its_oxygens_on_Si": 0.45, "share_of_its_oxygens_on_Hf": 0.64}}, "Si_O_Si_bridges": 43, "oxygens_on_one_Si": 10, "O_O_bonds": 0}, "structure_from_the_learned_potentials": {"cell_angstrom": [10.5, 10.5, 28.0], "elements": "Si O O O O O O O O O Si O Si O O Si Si Si O O O O Si O O O O O Si O O Si O O O Si Si O O O O O O O O Si O Si O O Si Si Si O Si Si Si Si O O Si O O Si O O O Si O O Si O O O Hf Hf Hf O O Hf Hf O O O O Hf O O O Hf O O Hf O O O Hf O O Hf Hf Hf O Hf O O O O Hf O Hf O O O Hf Hf O O O O Hf O Hf O Hf O O O O Hf O O O O O O O Hf O O O O Hf Hf O O O O O Zr O Zr Yb O Yb", "tags": "10111111100010110000100100100100111111000100100010111111100011001100011121121111111122221112121212122121122122222111212221212212122211211121122211111111111", "positions_angstrom": [[6.284, 3.959, 11.842], [1.604, 3.578, 8.807], [8.957, 1.599, 9.875], [2.056, 2.667, 11.255], [6.454, 5.134, 12.942], [8.287, 9.601, 9.821], [6.89, 10.022, 13.351], [5.576, 4.626, 10.54], [5.559, 9.34, 10.941], [5.848, 6.997, 9.17], [1.526, 3.075, 7.274], [8.261, 9.441, 5.543], [9.11, 2.663, 11.055], [1.726, 1.472, 7.208], [8.043, 8.28, 11.857], [8.969, 8.324, 10.506], [8.939, 3.014, 6.189], [4.393, 4.19, 7.216], [9.164, 0.213, 7.666], [5.529, 4.785, 6.157], [3.792, 0.769, 10.672], [5.599, 0.946, 6.371], [9.341, 0.075, 6.048], [8.868, 0.371, 16.557], [7.541, 5.536, 7.727], [2.897, 3.779, 6.61], [6.217, 0.426, 16.853], [0.413, 10.182, 5.786], [8.28, 0.438, 8.986], [4.446, 0.624, 13.977], [4.138, 5.215, 8.449], [7.196, 8.347, 6.175], [1.808, 5.2, 11.133], [5.667, 7.64, 12.929], [1.204, 0.383, 10.273], [10.055, 2.627, 13.8], [1.375, 9.38, 9.672], [5.417, 2.767, 12.531], [1.435, 9.415, 8.026], [3.192, 10.084, 6.138], [8.231, 4.339, 5.486], [9.599, 1.9, 12.425], [5.116, 2.912, 7.912], [6.744, 0.899, 8.701], [8.548, 6.916, 9.783], [7.1, 5.345, 6.167], [7.702, 2.66, 7.212], [7.386, 6.855, 8.671], [2.897, 8.932, 10.105], [7.171, 6.848, 5.487], [1.306, 3.822, 10.405], [4.852, 5.843, 9.744], [2.304, 1.063, 11.285], [7.708, 3.387, 11.38], [4.286, 9.856, 10.015], [5.322, 6.16, 13.484], [6.531, 8.89, 12.259], [1.708, 10.411, 6.77], [7.702, 8.119, 7.704], [9.097, 1.572, 5.397], [4.782, 2.2, 13.916], [3.818, 5.534, 13.031], [4.488, 10.1, 8.367], [6.295, 1.896, 7.51], [0.111, 8.496, 10.301], [2.09, 0.521, 12.782], [5.653, 8.899, 6.193], [4.717, 10.113, 6.758], [10.487, 3.394, 6.7], [2.118, 7.365, 12.825], [2.814, 6.24, 11.893], [3.854, 6.633, 10.717], [4.7, 5.916, 22.603], [1.284, 3.803, 16.758], [5.452, 5.847, 17.004], [6.139, 9.419, 21.076], [10.105, 2.356, 16.699], [5.839, 2.427, 15.153], [3.688, 2.401, 18.783], [7.657, 0.544, 18.412], [2.475, 7.88, 18.57], [8.876, 2.37, 14.922], [9.354, 4.333, 16.882], [6.467, 5.942, 18.894], [2.258, 5.918, 22.552], [0.889, 2.418, 21.071], [9.951, 9.418, 22.602], [5.024, 0.669, 20.785], [4.075, 7.2, 17.661], [5.114, 2.499, 17.226], [5.211, 6.103, 15.077], [10.273, 7.668, 20.788], [5.017, 9.181, 17.069], [5.025, 7.667, 20.789], [3.337, 2.804, 14.32], [10.274, 4.169, 20.787], [10.364, 9.463, 17.134], [2.258, 2.419, 22.544], [9.04, 5.966, 18.737], [8.805, 4.167, 22.18], [6.142, 2.418, 21.081], [7.962, 4.201, 18.464], [9.951, 5.918, 22.602], [7.845, 7.666, 18.456], [3.64, 9.592, 18.49], [5.024, 4.167, 20.788], [2.3, 0.666, 20.589], [4.005, 4.357, 17.222], [0.89, 5.919, 21.076], [2.259, 9.422, 22.549], [3.552, 4.166, 22.177], [7.51, 2.421, 22.558], [7.552, 4.164, 20.596], [6.372, 9.371, 18.925], [2.398, 3.968, 18.459], [0.002, 5.998, 17.111], [7.552, 0.673, 20.596], [1.126, 2.445, 18.971], [7.551, 7.668, 20.595], [4.7, 9.417, 22.6], [3.552, 0.666, 22.174], [6.358, 2.267, 18.866], [6.139, 5.917, 21.078], [6.49, 7.75, 16.895], [3.554, 7.666, 22.178], [7.509, 9.421, 22.549], [8.945, 9.431, 18.662], [2.302, 4.17, 20.59], [1.11, 9.49, 18.936], [8.804, 7.667, 22.179], [9.953, 2.417, 22.6], [10.273, 0.667, 20.784], [1.416, 5.899, 18.74], [9.309, 7.636, 16.844], [4.7, 2.415, 22.603], [8.86, 2.293, 18.338], [6.57, 4.115, 17.042], [2.433, 0.803, 18.429], [7.51, 5.919, 22.551], [0.935, 0.756, 17.046], [3.625, 9.002, 15.526], [2.302, 7.668, 20.594], [0.889, 9.418, 21.075], [8.805, 0.668, 22.179], [0.047, 4.124, 13.588], [10.202, 3.755, 10.592], [0.806, 2.032, 14.751], [1.188, 6.128, 15.363], [0.946, 9.533, 15.002], [2.026, 7.924, 14.82], [3.56, 1.128, 16.648], [2.536, 0.639, 14.739], [7.321, 0.807, 14.925], [1.318, 7.921, 16.984], [1.822, 4.209, 14.653]]}, "structure_after_r2SCAN": {"cell_angstrom": [10.5, 10.5, 28.0], "elements": "Si O O O O O O O O O Si O Si O O Si Si Si O O O O Si O O O O O Si O O Si O O O Si Si O O O O O O O O Si O Si O O Si Si Si O Si Si Si Si O O Si O O Si O O O Si O O Si O O O Hf Hf Hf O O Hf Hf O O O O Hf O O O Hf O O Hf O O O Hf O O Hf Hf Hf O Hf O O O O Hf O Hf O O O Hf Hf O O O O Hf O Hf O Hf O O O O Hf O O O O O O O Hf O O O O Hf Hf O O O O O Zr O Zr Yb O Yb", "tags": "10111111100010110000100100100100111111000100100010111111100011001100011121121111111122221112121212122121122122222111212221212212122211211121122211111111111", "positions_angstrom": [[6.242, 3.956, 11.782], [1.604, 3.578, 8.807], [8.94, 1.632, 9.827], [1.986, 2.692, 11.272], [6.354, 5.126, 12.897], [8.313, 9.61, 9.834], [6.896, 10.044, 13.247], [5.569, 4.64, 10.487], [5.549, 9.391, 10.887], [5.848, 6.997, 9.17], [1.526, 3.075, 7.274], [8.261, 9.441, 5.543], [9.073, 2.691, 11.0], [1.726, 1.472, 7.208], [8.011, 8.244, 11.824], [8.974, 8.311, 10.5], [8.939, 3.014, 6.189], [4.393, 4.19, 7.216], [9.164, 0.213, 7.666], [5.529, 4.785, 6.157], [3.75, 0.825, 10.616], [5.599, 0.946, 6.371], [9.341, 0.075, 6.048], [9.122, 0.497, 16.344], [7.541, 5.536, 7.727], [2.897, 3.779, 6.61], [6.489, 0.368, 16.546], [0.413, 10.182, 5.786], [8.28, 0.438, 8.986], [4.41, 0.572, 13.779], [4.138, 5.215, 8.449], [7.196, 8.347, 6.175], [1.756, 5.234, 11.02], [5.598, 7.655, 12.794], [1.161, 0.414, 10.218], [10.087, 2.715, 13.67], [1.354, 9.393, 9.663], [5.339, 2.757, 12.392], [1.435, 9.415, 8.026], [3.192, 10.084, 6.138], [8.231, 4.339, 5.486], [9.56, 1.91, 12.36], [5.116, 2.912, 7.912], [6.744, 0.899, 8.701], [8.56, 6.907, 9.766], [7.1, 5.345, 6.167], [7.702, 2.66, 7.212], [7.386, 6.855, 8.671], [2.874, 8.977, 10.126], [7.171, 6.848, 5.487], [1.253, 3.832, 10.371], [4.85, 5.856, 9.711], [2.258, 1.084, 11.234], [7.681, 3.404, 11.369], [4.261, 9.896, 9.996], [5.219, 6.188, 13.345], [6.508, 8.901, 12.178], [1.708, 10.411, 6.77], [7.702, 8.119, 7.704], [9.097, 1.572, 5.397], [4.814, 2.12, 13.788], [3.692, 5.549, 12.906], [4.488, 10.1, 8.367], [6.295, 1.896, 7.51], [0.114, 8.488, 10.304], [2.038, 0.49, 12.711], [5.653, 8.899, 6.193], [4.717, 10.113, 6.758], [10.487, 3.394, 6.7], [2.047, 7.455, 12.598], [2.74, 6.295, 11.738], [3.835, 6.67, 10.633], [4.742, 5.953, 22.271], [1.472, 3.796, 16.432], [5.499, 5.944, 16.783], [6.18, 9.456, 20.744], [10.312, 2.407, 16.558], [5.955, 2.354, 14.94], [3.714, 2.453, 18.455], [7.779, 0.599, 18.127], [2.524, 7.904, 18.269], [8.951, 2.531, 14.826], [9.542, 4.349, 16.704], [6.515, 6.0, 18.619], [2.3, 5.955, 22.22], [0.93, 2.455, 20.739], [9.992, 9.455, 22.27], [5.066, 0.706, 20.453], [4.113, 7.24, 17.412], [5.2, 2.598, 16.954], [5.027, 6.186, 14.915], [10.315, 7.705, 20.456], [5.031, 9.36, 16.811], [5.067, 7.704, 20.457], [3.434, 2.748, 14.395], [10.316, 4.206, 20.455], [10.455, 9.5, 16.84], [2.3, 2.456, 22.212], [9.054, 6.06, 18.404], [8.846, 4.204, 21.848], [6.183, 2.455, 20.749], [8.042, 4.265, 18.152], [9.992, 5.955, 22.27], [7.861, 7.757, 18.132], [3.701, 9.574, 18.306], [5.066, 4.204, 20.456], [2.342, 0.703, 20.257], [4.12, 4.421, 17.042], [0.931, 5.956, 20.744], [2.3, 9.459, 22.217], [3.594, 4.203, 21.845], [7.551, 2.458, 22.226], [7.594, 4.201, 20.264], [6.406, 9.436, 18.633], [2.451, 4.018, 18.143], [0.028, 6.105, 16.838], [7.594, 0.71, 20.264], [1.14, 2.462, 18.603], [7.593, 7.705, 20.263], [4.741, 9.454, 22.268], [3.594, 0.703, 21.842], [6.398, 2.308, 18.547], [6.18, 5.954, 20.746], [6.503, 7.828, 16.612], [3.595, 7.703, 21.846], [7.551, 9.458, 22.217], [8.988, 9.473, 18.368], [2.344, 4.207, 20.258], [1.161, 9.538, 18.621], [8.845, 7.704, 21.847], [9.994, 2.454, 22.268], [10.315, 0.704, 20.452], [1.437, 5.925, 18.451], [9.345, 7.732, 16.547], [4.741, 2.452, 22.271], [8.91, 2.357, 18.092], [6.666, 4.212, 16.734], [2.589, 0.796, 18.165], [7.551, 5.956, 22.219], [1.256, 0.743, 16.658], [3.498, 9.066, 15.335], [2.343, 7.705, 20.262], [0.931, 9.455, 20.743], [8.846, 0.704, 21.847], [0.108, 4.178, 13.35], [10.15, 3.788, 10.53], [0.848, 2.088, 14.548], [1.195, 6.118, 15.099], [0.809, 9.507, 14.79], [1.957, 7.948, 14.58], [3.948, 0.895, 16.536], [2.537, 0.618, 14.633], [7.548, 0.855, 14.712], [1.335, 7.905, 16.72], [1.934, 4.261, 14.325]]}, "run_times": ["melt and quench of 2 cells with the learned potential PET-MAD, 64 runs (155 atoms): 2,494 to 3,785 s each on 4 vCPUs (AMD EPYC, Intel Xeon).", "r²SCAN relaxation in VASP, 128 runs (155 atoms): 905 to 5,719 s each on 16 vCPUs (AMD EPYC, Intel Xeon).", "HSE06 single point in VASP, 4 runs (155 atoms): 1,157 to 1,692 s each on 16 vCPUs (AMD EPYC, Intel Xeon)."]}